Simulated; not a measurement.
{"step": "Al(acac)(CH3)* → Al(CH3)* + acac*", "abbreviations": {"acac": "acetylacetonate, C5H7O2"}, "face": "NiAl(110)", "about": "Part of a network of reactions for the thermal atomic layer deposition of NiAl on itself. The slab was cut from the crystal at rev-vdW-DF2's lattice (a = 2.881 Å), and is 6.2 Å thick, with its lowest 50% of atoms held and Al and Ni outermost. In rev-vdW-DF2 it had the lowest surface energy of 8 endings of 5 low-index faces that aren't polar, each in its smallest cell, at chemical potentials midway between those of the film's equilibria with its two neighbouring solids. In rev-vdW-DF2's tests of this slab with Cl, CO and an adatom, a finer k-mesh than the energies' moved an energy of adsorption by up to 0.02 eV (1.2%), a wider cell (where the site was the same) by 0.01 eV (1.1%), and more held layers by 0.04 eV (2.9%), where the percentages are of those energies' mean size.", "method": "Plane-wave PAW DFT in our DFT code. rev-vdW-DF2 made the structures and vibrations, from starts that learned potentials proposed, and r²SCAN+rVV10, optB88-vdW and RPBE are single points on those structures. optB88-vdW is close kin to rev-vdW-DF2, so their agreement shows little, and RPBE has no dispersion, so it binds large fragments too weakly. A star marks what is adsorbed. Each fragment is alone in its cell on a clean face, where a film that grows is crowded and rough. Energies are electronic, with no zero-point energy unless they say so. The slab is Al32Ni32, with its lowest 32 atoms held, in a cell of 0.94 nm² by 25 Å, with a dipole correction. Its k-mesh is 2×2 shifted for structures and 3×3 for energies, which are extrapolated from a Gaussian smearing of 0.2 eV. Each energy had a search for lower electronic states. rev-vdW-DF2's also tested for a magnet, and the other methods have spin only where it found one. Wavenumbers are with the slab held still, so by the reduced mass the stretch of a bond to one of its atoms is too low, by up to about half where that atom is much the lighter. Reactants and products are each at their lowest found, and apart, from runs that aren't among those timed here. Atoms count as bonded within 1.22 times the sum of their covalent radii plus 0.1 Å, and hollows of different stacking aren't told apart.", "search": "The learned potential PET-MAD began 32 scans, and refined the lowest, which it also tried at 24 other places. Another learned potential climbed from 32 copies of the lowest tops. DFT tried 2 of the lowest paths, and a lower one may exist. Moves between sites and conformers are taken to be faster than the step. One calculator jumped between all these structures, which is the likely cause of any warning on its trajectory's energy.", "known_errors": ["Against 15 barriers of small molecules on Ru, Rh, Ir and NiAl, derived from measurements (three are those of functionals that match molecular beams, one of them RPBE), the mean absolute error was 0.41 eV (46% of the mean size) in rev-vdW-DF2, 0.50 (55%) in r²SCAN+rVV10, 0.35 (39%) in optB88-vdW and 0.16 (18%) in RPBE. On average rev-vdW-DF2 put the 7 from the gas 0.56 eV (77%) too low, the 5 splittings on the surface 0.29 eV (31%) too low and the 3 recombinations 0.28 eV (22%) too high. In rev-vdW-DF2, 29 differences between them of over 0.2 eV (0.87 on average) were 58% off, and 86% had the right sign. So rev-vdW-DF2 missed our pass mark (0.2 eV and 25%, with differences under 50% off and 85% right in sign). RPBE met it. Trends between faces are barely tested. No measured case had a halogen, a precursor or a large ligand, or was on Mo or a silicide.", "In all 26 whole reactions that were checked against tabulated enthalpies (of metal halides, carbonyls and RuO₄), all four methods put the way from the gaseous precursor to the film too far uphill, by a mean 1.6 to 1.9 eV a molecule (47% to 57% of the mean size). Their spread doesn't show this error, and how it's shared among the steps is unknown.", "A random 162 steps were searched again on PET-MAD alone, about three times as hard and from another seed. In rev-vdW-DF2 its top was over 0.1 eV lower (about 14% of a typical barrier) in 24, and that much higher in 11. Only 10 of the lower ones were converged saddles that lead to the products, and those were at most 0.5 eV lower.", "As a test of the program alone, VASP made r²SCAN+rVV10 single points on the same structures for 1099 steps of smaller fragments without spin. Its barriers differed from our DFT code's by a mean 0.004 eV (0.6% of their mean size), and by at most 0.03."], "outcome": "The top is a saddle that was converged on DFT's forces, with a negative curvature along its mode. DFT relaxations from its two sides gave the structures before and after it. Those could stop at 0.05 eV/Å, so either may be a shelf and no true minimum. It's the highest point of a path of several stages, not all of which DFT followed.", "top_above_the_reactants_eV": {"rev-vdW-DF2": 0.96, "r²SCAN+rVV10": 1.07, "optB88-vdW": 0.98, "RPBE": 1.11, "range": "0.15 eV, 15% of their mean size (0.11 eV without RPBE)"}, "reaction_energy_eV": {"rev-vdW-DF2": 0.86, "r²SCAN+rVV10": 0.86, "optB88-vdW": 0.88, "RPBE": 0.74, "range": "0.14 eV, 17% of their mean size (0.02 eV without RPBE)", "signs": "agree"}, "rates": {"about": "By transition-state theory, at kT/h over the highest in free energy of the top and the two sides, with no tunnelling, diffusion or count of equivalent paths. Where two fragments meet, a constant is per site, and is to be multiplied by both coverages. The adsorbate's atoms vibrate harmonically on a rigid slab, with imaginary modes and those under 50 cm⁻¹ raised to that, which understates the entropy of what is loosely bound.", "°C": [200, 300, 400], "forward": {"rev-vdW-DF2_zero_point_change_to_the_top_eV": -0.04, "rev-vdW-DF2_prefactor_over_the_top_at_300_°C_per_s": "2.7e+12", "log10_rate_constant_per_s": {"rev-vdW-DF2": [2.5, 4.3, 5.5], "r²SCAN+rVV10": [1.4, 3.4, 4.7], "optB88-vdW": [2.3, 4.1, 5.4], "RPBE": [1.0, 3.0, 4.4], "range": [1.5, 1.3, 1.1], "range_without_RPBE": [1.1, 0.9, 0.8]}}, "backward": {"rev-vdW-DF2_zero_point_change_to_the_top_eV": -0.01, "rev-vdW-DF2_prefactor_over_the_top_at_300_°C_per_s": "2.9e+11", "log10_rate_constant_per_s": {"rev-vdW-DF2": [10.5, 10.6, 10.7], "r²SCAN+rVV10": [9.3, 9.7, 10.0], "optB88-vdW": [10.5, 10.7, 10.8], "RPBE": [7.7, 8.3, 8.8], "range": [2.8, 2.4, 2.0], "range_without_RPBE": [1.2, 1.0, 0.8]}}}, "in_rev-vdW-DF2": {"apart": {"Al(acac)(CH3)*": "Al to 1 Al and 1 Ni", "Al(CH3)*": "Al to 2 Al and 2 Ni", "acac*": "O to 1 Al (×2)"}, "along_the_path": {"before": {"eV_against_the_top_on_the_structures_mesh": -0.11, "parting_Al1–O11_Å": 1.93, "bonded": "Al to 3 Al and 2 Ni; O to 1 Al; O to 2 Al"}, "top": {"eV_against_the_top_on_the_structures_mesh": 0.0, "parting_Al1–O11_Å": 2.55, "bonded": "Al to 2 Al and 2 Ni; O to 1 Al; O to 2 Al"}, "after": {"eV_against_the_top_on_the_structures_mesh": -0.14, "parting_Al1–O11_Å": 3.45, "bonded": "Al to 2 Al and 2 Ni; O to 1 Al (×2)"}}, "at_the_top": {"bonds_to_the_slab_Å": {"Al1–Ni(s)": [2.3, 2.49], "Al1–Al(s)": [2.8, 2.9], "O11–Al(s)": [1.95], "O19–Al(s)": [1.95, 2.22]}, "own_bonds_Å": {"Al1–C2": 1.97, "C6–C10": 1.49, "C10–O11": 1.31, "C10–C12": 1.4, "C12–C14": 1.4, "C14–C15": 1.49, "C14–O19": 1.31}, "bader_charge_e": -0.26, "bader_charges_e": {"Al1": 1.62, "C2": -0.71, "C6": 0.01, "C10": 0.69, "O11": -1.33, "C12": -0.03, "C14": 0.66, "C15": -0.0, "O19": -1.37}, "work_function_eV": {"clean": 4.89, "with_it": 3.5}, "d_band_centre_of_the_bonded_atoms_when_clean_eV": -1.53, "largest_move_of_a_slab_atom_Å": 0.43, "wavenumbers_cm-1": "69i 40 52 63 70 112 124 133 142 149 157 162 181 210 218 251 276 385 435 497 519 612 616 629 642 646 784 921 930 993 997 1006 1010 1160 1164 1267 1310 1342 1345 1382 1394 1400 1402 1413 1423 1459 1524 2838 2921 2922 2958 2996 2998 3011 3041 3049 3108", "structure_Å": "Al1 0.00 0.00 1.78; C2 -0.47 0.18 3.69; H3 0.21 0.86 4.22; H4 -0.50 -0.79 4.21; H5 -1.49 0.61 3.74; C6 2.91 -1.10 4.07; H7 1.84 -1.11 4.34; H8 3.52 -1.16 4.98; H9 3.09 -2.00 3.45; C10 3.24 0.10 3.25; O11 2.51 0.27 2.18; C12 4.30 0.94 3.60; H13 4.82 0.73 4.53; C14 4.73 2.05 2.86; C15 5.84 2.93 3.31; H16 5.50 3.99 3.31; H17 6.66 2.88 2.57; H18 6.21 2.66 4.30; O19 4.21 2.32 1.69; Al(s) -2.01 0.99 -0.07; Al(s) 1.45 -1.48 -0.09; Ni(s) 0.53 0.99 -0.22; Ni(s) -1.02 -1.33 -0.06; Al(s) 3.00 0.95 0.42; Al(s) 4.69 3.31 0.08"}}, "run_times": ["a search for a fragment's poses with the learned potential PET-MAD (83 atoms): 337 s on 16 vCPUs (AMD EPYC).", "a search for a step's saddles with the learned potential PET-MAD (83 atoms): 1,345 s on 16 vCPUs (AMD EPYC).", "rev-vdW-DF2 search for a saddle and its ends in our DFT code, with the learned potential PET-MAD choosing the steps (83 atoms): 544 s on 16 vCPUs (AMD EPYC).", "rev-vdW-DF2 relaxation of a slab in our DFT code (64 atoms): 23 s on 16 vCPUs (AMD EPYC).", "rev-vdW-DF2 single point on a slab in our DFT code, with a search for lower electronic states, 3 runs (64 to 83 atoms): 12 to 245 s each on 16 vCPUs (AMD EPYC, Intel Xeon).", "r²SCAN+rVV10 single point on a slab in our DFT code, with a search for lower electronic states, 2 runs (64 to 83 atoms): 68 to 139 s each on 16 vCPUs (AMD EPYC).", "optB88-vdW single point on a slab in our DFT code, with a search for lower electronic states, 2 runs (64 to 83 atoms): 25 to 41 s each on 16 vCPUs (AMD EPYC).", "RPBE single point on a slab in our DFT code, with a search for lower electronic states, 2 runs (64 to 83 atoms): 17 to 37 s each on 16 vCPUs (AMD EPYC).", "searches for saddles and their ends with a learned potential, and not DFT (83 atoms): 39 s on one shared H100.", "rev-vdW-DF2 force constants of an adsorbate by finite differences in our DFT code, 4 runs (83 atoms): 364 to 400 s each on 16 vCPUs (AMD EPYC)."]}